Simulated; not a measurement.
{"formula": "Ta2FeNiSn2", "space_group": "I-42d", "property": "effective masses", "method": {"name": "r²SCAN without spin–orbit coupling or phonons, as the bare bands' conductivity masses, averaged over each edge's carriers at 300 K", "program": "The DFT code and BoltzTraP2 26.3.1", "known_error": "We have no test on the edges of a gap that may lie between d levels, whose masses depend strongly on the functional."}, "notes": ["A carrier's mass is the harmonic mean over directions.", "The distance to the next band is the least at one k-point, among the states within 0.1 eV of the edge.", "Spin–orbit coupling on its heavy atoms can change the masses markedly.", "Spin–orbit coupling splits a degenerate valence top, and can make the holes' density-of-states mass lighter.", "Coordinates of k are in the reciprocal axes of the conventional cell.", "The remaining notes are on the crystal's structure and ground state.", "In an intermetallic compound, boride, carbide or silicide of a transition metal, the gap in r²SCAN can be too wide as well as too narrow."], "caution": "Some of these results are doubtful; see the notes after them.", "values": {"electron_mass_mₑ": 0.87, "electron_masses_by_direction_mₑ": {"in the ab plane": 0.76, "along c": 1.2}, "electron_density_of_states_mass_mₑ": 1.3, "effective_density_of_conduction_states_at_300_K_per_cm3": 3.8e+19, "conduction_bottom_at": "near k = (0, 0, 0.78)", "distance_to_the_next_conduction_band_eV": 0.0, "hole_mass_mₑ": 1.9, "hole_masses_by_direction_mₑ": {"in the ab plane": 1.4, "along c": 7.5}, "hole_density_of_states_mass_mₑ": 7.2, "effective_density_of_valence_states_at_300_K_per_cm3": 4.8e+20, "valence_top_at": "zone-boundary point k = (0.5, 0.5, 0)", "distance_to_the_next_valence_band_eV": 0.0}, "structure": {"cell": {"a": 5.945, "c": 11.874}, "sites": [["Ta", "8d", 0.2392, 0.25, 0.125], ["Fe", "4a", 0, 0, 0], ["Ni", "4b", 0, 0, 0.5], ["Sn", "8d", 0.7466, 0.25, 0.125]], "relaxed_in": "r²SCAN", "starting_structure": "a calculated one from the Open Quantum Materials Database"}, "ground_state": {"method": "r²SCAN", "program": "dft", "energy_above_hull_meV_per_atom": 0, "magnetic_order": "none"}, "notes_on_the_results": {"notes": ["Two bands meet at the valence top, to within 5 meV.", "HSE06 puts the valence top near k = (0.5, 0.46, 0.5), so the holes' masses may differ from these."]}, "run_times": {"this_property": ["r²SCAN single point with band energies, 3 runs (12 atoms, 147 k-points): from 13 s (bands at 2 k-points) to 28 s (bands at 37 k-points) on 4 vCPUs (AMD EPYC), summing to 66 s.", "r²SCAN single point with band energies, 4 runs (12 atoms, 147 k-points): from 25 s (bands at 189 k-points) to 38 s (bands at 320 k-points) on 16 vCPUs (AMD EPYC), summing to 2.1 min.", "BoltzTraP2, band interpolation and Boltzmann transport (12 atoms, 6 bands, 468 irreducible k-points): 14 s on 4 vCPUs (Intel Xeon).", "Together these used 39 vCPU-minutes."]}}